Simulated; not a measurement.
{"series": "Planar faults in hcp Co", "what_changes": "the fault or slip", "about": "These values are gathered from the members' own records, and the series may have further members that aren't given here. A pair of members is compared in the methods that have both. The methods disagree on it if two put it in opposite orders, each by more than any stated margin, and it's otherwise too close to tell if one is within that margin. Signs are counted likewise. A percentage is null where the mean size is within the margin. Agreement between methods doesn't show that they're right.", "quantities": [{"quantity": "the fault's energy, in mJ/m²", "methods_and_checks": [{"for": ["I1 stacking fault on (0 0 0 1)", "I2 stacking fault on (0 0 0 1)", "I3 (T2) stacking fault on (0 0 0 1)", "extrinsic stacking fault on (0 0 0 1)", "inclusion of four cubically stacked layers on (0 0 0 1)"], "about": "Against measured intrinsic faults in eight fcc metals, three of them from compilations, the median error was 7% (11 mJ/m²) in r²SCAN, 9% in PBEsol and 21% in RPBE. Other stackings weren't checked, nor any hcp metal but Co."}, {"for": ["coherent twin boundary on (1 0 -1 1)", "coherent twin boundary on (1 0 -1 2)"], "about": "Boundaries of this sort haven't been checked against measurements."}], "members": [{"member": "I1 stacking fault on (0 0 0 1)"}, {"member": "I2 stacking fault on (0 0 0 1)"}, {"member": "I3 (T2) stacking fault on (0 0 0 1)"}, {"member": "coherent twin boundary on (1 0 -1 1)"}, {"member": "coherent twin boundary on (1 0 -1 2)"}, {"member": "extrinsic stacking fault on (0 0 0 1)"}, {"member": "inclusion of four cubically stacked layers on (0 0 0 1)"}]}]}